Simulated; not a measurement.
{"formula": "CsHgTe2", "space_group": "Cccm", "property": "relaxed structure and formation energy", "method": {"name": "r²SCAN+rVV10", "program": "our DFT code"}, "notes": ["A learned potential took the relaxation's first steps, and DFT finished it. No distortion of lower symmetry was looked for, except any that an order of spins or orbitals brings, so the crystal may be unstable against one.", "The values with spin–orbit coupling rest on a further run, with no atom moved. All the others leave it out. In our tests on six compounds, our DFT code and VASP differed by 0.01 eV per atom on average in the coupling's effect on the formation energy.", "The hull is built from a list of measured and predicted phases of these elements, in the same method. Most of those were relaxed by a learned potential and then loosely by DFT, which in a few left the potential's cell as it was.", "The states at the Fermi level are averaged over about 0.1 eV.", "The formation energy is relative to bcc Cs, solid Hg and trigonal Te."], "caution": "Some of these results are doubtful; see the notes after them.", "values": {"formation_energy_eV_per_atom": -0.558, "energy_above_hull_meV_per_atom": 110, "cohesive_energy_eV_per_atom": 2.19, "band_gap_eV": 0.0, "states_at_fermi_level_per_eV_per_atom": 0.28, "unenhanced_sommerfeld_coefficient_mJ_per_K2_per_mol_of_atoms": 0.66, "density_g_per_cm3": 5.9, "volume_Å3_per_atom": 41.41, "magnetic_order": "none", "formation_energy_with_spin_orbit_eV_per_atom": -0.572, "band_gap_with_spin_orbit_eV": 0.0, "states_at_fermi_level_with_spin_orbit_per_eV_per_atom": 0.29, "dimensions_of_bonding": 3, "is_polar": false, "nearest_neighbours_Å": {"Hg–Te": 2.86, "Cs–Te": 3.85}, "neighbours": {"Cs": "10 Te at 3.85 to 4.34 Å and 4 Hg at 3.96 Å", "Hg": "4 Te at 2.86 Å [HgTe₄ tetrahedron, angles 98 to 122°]", "Te": "2 Hg at 2.86 Å (82° apart), 1 Te at 3.15 Å and 5 Cs at 3.85 to 4.34 Å"}, "shortest_distances_of_other_pairs_Å": {"Hg–Hg": 3.75}, "lowest_mixture_of_other_formulas": [{"formula": "Cs2Hg3Te4", "space_group": "Ibam", "share_of_atoms": 0.75, "formation_energy_eV_per_atom": -0.629, "structure_is_by_analogy": true}, {"formula": "Cs2Te5", "space_group": "Cmcm", "share_of_atoms": 0.146, "formation_energy_eV_per_atom": -0.686, "structure_is_from": "the Materials Project"}, {"formula": "Cs2Te3", "space_group": "Cmc2_1", "share_of_atoms": 0.104, "formation_energy_eV_per_atom": -0.924, "structure_is_from": "the Materials Project"}], "energy_above_that_mixture_meV_per_atom": 110}, "structure": {"cell": {"a": 7.481, "b": 11.797, "c": 7.507}, "sites": [["Cs", "4e", 0.25, 0.25, 0], ["Hg", "4a", 0, 0, 0.25], ["Te", "8l", 0.221, 0.8822, 0]], "relaxed_in": "r²SCAN+rVV10", "before_relaxation": {"source": "a calculated one from the Alexandria database", "space_group": "Cccm", "cell": {"a": 9.673, "b": 10.298, "c": 8.408}, "sites": [["Cs", "4e", 0.25, 0.25, 0], ["Hg", "4a", 0, 0, 0.25], ["Te", "8l", 0.1499, 0.8663, 0]]}}, "notes_on_the_results": {"notes": ["The crystal's relaxation moved far from the starting structure.", "Through its 4 Te, Hg shares edges with 2 Hg. That count leaves out Cs.", "Another structure of this formula, one from Alexandria in space group Cccm too but 18% larger in volume, lies 7 meV per atom above the crystal.", "No lower state came from starting with parallel spins.", "Its electrons could fill whole bands, but these overlap the next by at least 1.09 eV."], "on_the_method": {"known_error": "On compounds with a large volume per atom in our tests, it missed measured formation enthalpies by 0.06 eV per atom and volumes by 1.7% on average. Its competing phases and elements may have used any of our builds. Put on one zero, their energies agreed within 0.13 meV per atom in nine of ten, but about one magnetic run in fifty ended in another state."}}, "run_times": {"relaxation_and_ground_state": ["The learned potential PET-MAD, first guess at the structure, which DFT may not use (8 atoms): 9 s on 4 vCPUs (AMD EPYC).", "Our DFT code, r²SCAN+rVV10 single point, 4 runs (8 atoms): from 13 s (90 k-points, light settings) to 39 s (90 k-points, spin-polarised, light settings) on 4 vCPUs (Intel Xeon), summing to 1.8 min.", "Our DFT code, r²SCAN+rVV10 relaxation, 4 runs (8 atoms): from 10 s (300 k-points, 6 steps) to 35 s (96 k-points, 11 steps) on 16 vCPUs, summing to 74 s.", "Our DFT code, r²SCAN+rVV10 single point with band energies (8 atoms, 128 k-points, bands at 140 k-points): 15 s on 16 vCPUs (Intel Xeon).", "Our DFT code, r²SCAN+rVV10 single point with density of states (8 atoms, 64 k-points, 512-point k-mesh for the density of states): 17 s on 16 vCPUs (Intel Xeon).", "Our DFT code, r²SCAN+rVV10+SOC single point with density of states (8 atoms, 64 k-points, 512-point k-mesh for the density of states): 16 s on 16 vCPUs (AMD EPYC).", "Together these used 40 vCPU-minutes."]}}